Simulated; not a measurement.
{"formula": "Fe9Ti3O16", "space_group": "P-1", "property": "refractive index and optical absorption", "method": {"name": "r²SCAN+U by independent particles, moved to HSE06's gap, without excitons, local fields, phonons or spin–orbit coupling", "program": "dft", "known_error": "We have no test on magnets, and in our tests on 54 other crystals with direct gaps over 1.2 eV, it missed the refractive index measured below the gap by 3% on average."}, "notes": ["In a magnet one shift for all transitions is crude, and those within an ion's own shell, which colour many such crystals, are missing.", "The onsets share the error of HSE06's gap. In our tests on 44 magnetic insulators of 3d metals, HSE06 missed the measured gap, mostly an edge of absorption, by 0.7 eV on average, and was usually too wide.", "Coordinates of k are in the reciprocal axes of the conventional cell.", "The remaining notes are on the crystal's structure and ground state.", "In our tests on oxides, the gap in r²SCAN with a U missed measured ones by 0.5 eV on average, and was about as often too wide as too narrow.", "r²SCAN+U can choose the wrong magnetic order, or give one to a crystal that really has none."], "caution": "Some of these results are doubtful; see the notes after them.", "structure": {"cell": {"a": 5.982, "b": 10.426, "c": 10.468, "alpha": 98.46, "beta": 90.24, "gamma": 106.33}, "sites": [["Fe", "1a", 0, 0, 0], ["Fe", "1b", 0, 0, 0.5], ["Fe", "1d", 0.5, 0, 0], ["Fe", "1h", 0.5, 0.5, 0.5], ["Fe", "2i", 0.1008, 0.694, 0.5362], ["Fe", "2i", 0.1471, 0.8101, 0.2204], ["Fe", "2i", 0.2464, 0.4956, 0.7458], ["Fe", "2i", 0.2487, 0.503, 0.2546], ["Fe", "2i", 0.2462, 0.9941, 0.7513], ["Fe", "2i", 0.3538, 0.1996, 0.285], ["Fe", "2i", 0.4031, 0.2979, 0.973], ["Ti", "1c", 0, 0.5, 0], ["Ti", "1f", 0.5, 0, 0.5], ["Ti", "2i", 0.1246, 0.754, 0.8781], ["Ti", "2i", 0.3746, 0.256, 0.632], ["O", "2i", 0.0522, 0.6064, 0.1756], ["O", "2i", 0.0654, 0.1408, 0.1866], ["O", "2i", 0.0675, 0.6337, 0.6978], ["O", "2i", 0.0874, 0.1274, 0.6696], ["O", "2i", 0.1583, 0.3783, 0.065], ["O", "2i", 0.1811, 0.8591, 0.0438], ["O", "2i", 0.1933, 0.3614, 0.5587], ["O", "2i", 0.2112, 0.8868, 0.5666], ["O", "2i", 0.2782, 0.6195, 0.935], ["O", "2i", 0.2991, 0.1025, 0.9278], ["O", "2i", 0.3286, 0.1218, 0.4428], ["O", "2i", 0.33, 0.6357, 0.4384], ["O", "2i", 0.4218, 0.8583, 0.817], ["O", "2i", 0.4324, 0.3576, 0.7935], ["O", "2i", 0.4469, 0.3899, 0.3155], ["O", "2i", 0.4525, 0.8791, 0.3353]], "relaxed_in": "r²SCAN+U (U = 2.5 eV on Fe and 1.4 eV on Ti)", "starting_structure": "a calculated one from the Materials Project"}, "values": {"refractive_index_at_long_wavelengths": 2.31, "electronic_permittivity": 5.33, "refractive_index_at_589_nm": 2.58, "refractive_index_at_589_nm_by_polarisation": {"at 3° from a": 2.53, "nearly perpendicular to the ab plane": 2.59, "nearly perpendicular to the ac plane": 2.64}, "birefringence_at_long_wavelengths": 0.062, "birefringence_at_589_nm": 0.11, "abbe_number": null, "onset_of_direct_absorption_at_1_per_μm_eV": 1.87, "onset_above_band_gap_eV": 0.36, "onset_of_direct_absorption_at_10_per_μm_eV": 2.6, "direct_absorption_at_589_nm_per_μm": 3.4, "efficiency_of_an_ideal_solar_cell_0.5_μm_thick_by_direct_absorption_percent": 20.6}, "ground_state": {"method": "r²SCAN+U", "program": "dft", "energy_above_hull_meV_per_atom": 10, "magnetic_order": "ferrimagnetic"}, "notes_on_the_results": {"notes": ["Every transition is moved up by 0.56 eV, which makes the least direct gap 1.68 eV, as in HSE06. The band gap in HSE06 is 1.51 eV, and without a phonon or the flip of a spin nothing is absorbed between the two.", "The transition across r²SCAN+U's least direct gap, at the zone-boundary point k = (0, 0.5, −0.5), is forbidden or nearly so: its Kane energy 2|p|²/m is under 0.01 eV. The first transition at that point whose mean Kane energy is 1 eV or more lies 2.90 eV higher.", "Some polarisation reaches 1 per μm at 1.83 eV, and at 2.09 eV all of them do, a spread of 0.27 eV. The first polarisation lies at 26° from c and the last at 9° from b, 90° apart.", "Up to 9 eV, the mean ε₂, smoothed by 0.1 eV, has peaks of 2.9 at 3.0 eV and 4.9 at 8.4 eV.", "Light of 589 nm lies above the direct gap, so the index there is the real part of a complex one, which we haven't tested and which can change fast with the wavelength. The mean index rises by 0.0943 from 656 to 486 nm, for an Abbe number of 16.8, which doesn't count, since the crystal absorbs at or near those wavelengths.", "Sunlight (AM1.5G) offers 28.5 mA/cm² above the band gap of 1.51 eV, of which a film 500 nm thick on a mirror, with no reflection at its front, absorbs 18.6 by direct transitions. With only the radiative loss of a perfect absorber with that gap, a film's efficiency would be 20.6%.", "The remaining notes are on the crystal's structure and ground state.", "The lowest calculated mixture of competing phases rests on the fitted energy of Fe, with which that metal's compounds are usually off by 0.1 eV for each of its atoms, and seldom by over 0.3. Alloys and other metal-rich compounds of Fe are left out in r²SCAN+U, and one of them might lower the mixture."]}, "run_times": {"this_property": ["HSE06 single point with band energies, 2 runs (56 atoms, 12 k-points, bands at 6 k-points, spin-polarised): 2.7 to 6.1 min each on 32 vCPUs (Intel Xeon).", "PBEsol+U single point, 2 runs (56 atoms, 6 k-points, spin-polarised): 41 to 62 s each on 4 vCPUs (Intel Xeon).", "PBEsol+U search for the lowest filling of the orbitals (56 atoms, 6 k-points, spin-polarised, light settings): 3.8 min on 16 vCPUs (Intel Xeon).", "r²SCAN+U single point with independent-particle optics (56 atoms, 72 k-points, 36-point k-mesh for the optics, 542 bands, k·p interpolation between the k-points, spin-polarised): 9.5 min on 16 vCPUs (Intel Xeon).", "r²SCAN+U single point with independent-particle optics (56 atoms, 72 k-points, 1 k-point for the optics, 188 empty bands, spin-polarised): 13 min on 16 vCPUs (Intel Xeon).", "Together these used 12 vCPU-hours."]}}